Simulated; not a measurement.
{"subject": "A step of wet etching: the Ge–Si bond of GeH₃–SiH₃, attacked in water by H₂O₂ with HF, as an oxidant, with 3 further water molecules", "context": "The cluster is a free molecule that stands for one site of SiGe, with no lattice to hold it. The etchant is met in mixtures of HF and H₂O₂. Clusters and etchants are crossed systematically, so this needn't be a workable etch, and one step's rate isn't a film's etch rate.", "cluster_smiles": "[GeH3:1][SiH3:2]", "etchant_smiles": "[OH:3][OH:4].F", "numbered_atoms": "1 is the centre, 2 leaves it, and 3 or an atom like it attacks, and parts from 4. Protons on N, O, S and halogens are free to move, so the names are of the starting forms.", "total_charge": 0, "method": {"search": "A learned potential (OrbMol-v2), with a correction for the solvent that we fitted to DFT, searched at random for the complexes, intermediates and saddles, with protons passing directly or by way of the other molecules. It kept only paths on which the named etchant breaks the named bond, though a water may bind the centre too, and which leave the cluster's other bonds whole. So an attack by another of the molecules, on another bond or on a capping group may be faster. Most of that search ran on a quicker network that we taught to copy the potential, which then refined the lowest. All structures are closed shells, so no path by way of radicals, or of the solid's own electrons and holes, was searched.", "structures_and_vibrations": "B3LYP-D4 in PySCF, in a C-PCM continuum of water with SMD's radii (but at least 2 Å for metals), then converged the lowest candidates, followed each saddle downhill to both its ends by relaxations in short steps, and gave the vibrations, by differences of its forces. Its basis is def2-SVP on H to F, and def2-TZVP on heavier atoms without the main groups' f functions, with diffuse functions on N, chalcogens and halogens. Every structure, vibration and energy here is from DFT or beyond. ", "energies": "Final energies are single points by PySCF, in the def2-TZVPD basis with density fitting, in SMD's continuum of water at 25 °C, with SMD18's radii for Br and I and at least 2 Å for each metal. Elements past Kr have def2's scalar-relativistic core potentials, and there is no other relativity, no spin–orbit coupling and no counterpoise correction. The second continuum is C-PCM, with 1.2 times the van der Waals radii (1.32 Å for H, and at least 2.4 Å for metals) and no surface tensions. The values in a vacuum are on the same structures. There most ions with two or more negative charges don't bind their last electrons, which only the basis holds in. CCSD(T) is a composite estimate of its basis limit in a vacuum, with ωB97M-V's solvation energy added: Hartree–Fock in quadruple zeta, MP2's correlation extrapolated from triple and quadruple zeta (both by PySCF), and Psi4's DLPNO-CCSD(T) less its local MP2 in triple zeta, with its normal cut-offs, but for a tight one on pairs and looser ones on triples. The bases are jun-cc-pV(n+d)Z for H, B to F and Al to Cl, cc-pwCVnZ for the d block, and aug-cc-pwCVnZ less its highest diffuse shell for the heavier p block, with core potentials from Cu on. The d block's outer cores and the heavier p block's d shells are correlated, and other cores are frozen. On 14 small reactions of ours, the local approximation was 0.014 eV (0.6% of their mean size) from canonical CCSD(T) on average, and at most 0.04 eV (3%), and bound every complex a little too weakly.", "charges_and_bond_orders": "Charges, Wiberg's bond orders (both in intrinsic atomic orbitals) and frontier levels are ωB97M-V's in SMD. Atoms are numbered by their lines in that point's own structure, and angles are in degrees.", "free_energies": "A free energy adds to each method's energy the zero-point and thermal terms of a rigid rotor and harmonic oscillator, with Grimme's free-rotor entropy for soft modes, at 1 mol/L. Each state is the lowest arrangement that was found for it, with no symmetry number or entropy of conformers, so values are for one bond. Changes of conformer and of hydrogen bonds, the moves of protons away from an intermediate's centre or within the reactants' and products' complexes, and a metal's uptake of water are all taken to be fast.", "barriers_and_rates": "The barrier is the largest rise in free energy along the path, from the separate reactants, their complex, or any intermediate that is reached before that rise's top. B3LYP-D4, with estimated thermal terms, judges which minima off the path are so reached. But where such a minimum seemed deep enough to raise the barrier, and its way in lay within about 30 kJ/mol of that top, ωB97M-V at 25 °C settles it for all methods. Every method's barrier is along the path that is lowest by ωB97M-V, which needn't be its own lowest. Rates are Eyring's, with no tunnelling or recrossing. The continuum is that of pure water at 25 °C at every temperature, which is a rough stand-in for a hot or concentrated bath, and its own entropy is counted in the energy. Bringing molecules together costs a gas's entropy here, so a barrier from the separate reactants probably grows too fast with temperature, by roughly 15 kJ/mol in 100 K, and these rates give no reliable activation energy."}, "known_errors": "These calculations missed their check against measurements, in every method. On 31 measured rates of molecules in water, ωB97M-V's barriers are 13 kJ/mol (17%) off on average, which is over a hundredfold in rate. It orders 49 of 53 clearly different pairs of molecules' rates rightly, but its differences are about as far off as the measured ones are large. Against 19 etch rates of Si, Ge and their compounds, each taken as one site's barrier, it's 27 kJ/mol (30%) off, and orders only 16 of 21 clear pairs rightly, so it doesn't predict selectivities. Its 22 activation energies are 30 kJ/mol (51%) too low on average. No molecule tested an oxidation, fluoride's attack on Si, or any bond of Si or Ge but Si–O, and nothing tested HfO₂, ZrO₂, a low-k film or any III–V compound but AlN. For bonds of Ge, ωB97M-V rightly makes SiGe slower than Si in TMAH, but with a barrier 40 kJ/mol (46%) too high. That of Ge in H₂O₂ is 57 (83%) too high, which wrongly makes it slower than Si there, though it really etches far faster. In our oxidations by peroxides, ωB97M-V is on average 14 kJ/mol (about 12% of the barrier) above CCSD(T) at 100 highest saddles whose O–O is over 1.7 Å, by up to 49, but on average level with it at 292 shorter ones. So a barrier with a long O–O is probably too high, and its choice between two mechanisms with unlike O–O lengths is unreliable. The products' complex is the lowest oxidised form that was found, which may lie further steps beyond the last saddle. In our own tests, three new searches in place of the one, with an earlier and less thorough way of following them up, moved 102 barriers by 4 kJ/mol (6%) on average, 13 of them by over 10, and by at most 26. Converging and vibrating the structures again in a triple-zeta basis on every atom moved 21 smaller cases' barriers by 1.2 kJ/mol (1.4%) on average, and by at most 4. The forces leave out the grid's response. Adding it, on a finer grid, moved 34 structures' free energies by 0.3 kJ/mol on average (0.4% of a typical barrier), and by at most 3.", "separate_reactants": {"about": "The zero of every level is the cluster alone at 1 mol/L, and the etchant together with its waters at 1 mol/L, each in the continuum. That leaves out the coming together of HF and H₂O₂ from a dilute bath, whose free energy is +10 kJ/mol by ωB97M-V at 1 mol/L, from three waters round each.", "cluster": {"centre": "Ge2", "centre's_charge": 0.23, "centre's_neighbours": [{"atoms": "Ge2–Si1", "group": "SiH₃, which leaves", "length_ang": 2.39, "bond_order": 1.01, "charge": 0.43}, {"atoms": "Ge2–H6", "group": "H", "length_ang": 1.542, "bond_order": 0.97, "charge": -0.09, "angle_from_the_leaving_atom": 111}, {"atoms": "Ge2–H7", "group": "H", "length_ang": 1.542, "bond_order": 0.97, "charge": -0.09, "angle_from_the_leaving_atom": 111}, {"atoms": "Ge2–H8", "group": "H", "length_ang": 1.542, "bond_order": 0.97, "charge": -0.09, "angle_from_the_leaving_atom": 111}], "highest_filled_eV": -10.049, "lowest_empty_eV": 1.314}, "etchant_with_its_waters": {"molecules": "H₂O₂ + HF + 3 H₂O", "highest_filled_eV": -10.851}}, "mechanism": "oxidation in several steps", "lowest_path_found": [{"point": "the reactants' complex", "molecules": "GeSiH₆ + H₂O₂ + HF + 3 H₂O", "free_energy_at_25_C_kJ_per_mol": {"ωB97M-V": 23.7, "PBE0-D3(BJ)": 22.0, "r²SCAN-D4": 24.6, "LC-ωPBE-D3(BJ)": 20.7, "ωB97M-V in C-PCM": 33.5}, "energy_without_thermal_terms_by_ωB97M-V_kJ_per_mol": -16.8, "centre": "Ge1", "centre's_charge": 0.22, "centre's_neighbours": [{"atoms": "Ge1–Si2", "group": "SiH₃, which leaves", "length_ang": 2.389, "bond_order": 1.01, "charge": 0.43}, {"atoms": "Ge1–H9", "group": "H", "length_ang": 1.543, "bond_order": 0.96, "charge": -0.09, "angle_from_the_leaving_atom": 112}, {"atoms": "Ge1–H10", "group": "H", "length_ang": 1.541, "bond_order": 0.97, "charge": -0.08, "angle_from_the_leaving_atom": 111}, {"atoms": "Ge1–H11", "group": "H", "length_ang": 1.543, "bond_order": 0.97, "charge": -0.08, "angle_from_the_leaving_atom": 110}]}, {"point": "held point 1", "what": "No clearly lower saddle was found for this part, in which Si2–O4 forms. So B3LYP-D4 held that bond at a series of lengths, and relaxed each structure from its neighbour, starting from an arrangement that the learned potential had searched for. All of that scan lies under a minimum with the bond whole, in another arrangement, so this is that minimum, with the bond held. Any barrier between the two arrangements isn't counted.", "scan's_lengths_ang": [2.0, 2.06, 2.22, 2.38, 2.54], "scan's_B3LYP-D4_energies_above_a_minimum_with_the_bond_whole_kJ_per_mol": [-16.1, -19.0, -24.5, -29.6, -34.2], "free_energy_at_25_C_kJ_per_mol": {"ωB97M-V": 108.2, "PBE0-D3(BJ)": 102.7, "r²SCAN-D4": 94.1, "LC-ωPBE-D3(BJ)": 112.5, "ωB97M-V in C-PCM": 119.0}, "energy_without_thermal_terms_by_ωB97M-V_kJ_per_mol": 63.6, "note": "By ωB97M-V, with the thermal terms, it lies under a neighbouring minimum, and so is no barrier from that side.", "centre": "Ge1", "centre's_charge": 0.16, "centre's_neighbours": [{"atoms": "Ge1–Si2", "group": "SiH₃(O), which leaves", "length_ang": 2.418, "bond_order": 0.91, "charge": 0.57}, {"atoms": "Ge1–H9", "group": "H", "length_ang": 1.551, "bond_order": 0.97, "charge": -0.1, "angle_from_the_leaving_atom": 109}, {"atoms": "Ge1–H10", "group": "H", "length_ang": 1.552, "bond_order": 0.97, "charge": -0.1, "angle_from_the_leaving_atom": 110}, {"atoms": "Ge1–H11", "group": "H", "length_ang": 1.551, "bond_order": 0.95, "charge": -0.12, "angle_from_the_leaving_atom": 120}], "other_changing_bonds": [{"atoms": "Si2–O4", "length_ang": 1.983, "bond_order": 0.3}], "other_imaginary_modes_counted_as_real_per_cm": ["24i"]}, {"point": "intermediate 1", "what": "an intermediate with the bond whole", "molecules": "GeSiH₇O₂⁻ + HF + H₃O⁺ + 2 H₂O", "free_energy_at_25_C_kJ_per_mol": {"ωB97M-V": 108.9, "PBE0-D3(BJ)": 103.4, "r²SCAN-D4": 94.8, "LC-ωPBE-D3(BJ)": 113.3, "ωB97M-V in C-PCM": 119.7}, "energy_without_thermal_terms_by_ωB97M-V_kJ_per_mol": 63.6, "centre": "Ge1", "centre's_charge": 0.16, "centre's_neighbours": [{"atoms": "Ge1–Si2", "group": "SiH₃(O), which leaves", "length_ang": 2.418, "bond_order": 0.91, "charge": 0.57}, {"atoms": "Ge1–H9", "group": "H", "length_ang": 1.551, "bond_order": 0.97, "charge": -0.1, "angle_from_the_leaving_atom": 109}, {"atoms": "Ge1–H10", "group": "H", "length_ang": 1.552, "bond_order": 0.97, "charge": -0.1, "angle_from_the_leaving_atom": 110}, {"atoms": "Ge1–H11", "group": "H", "length_ang": 1.551, "bond_order": 0.95, "charge": -0.12, "angle_from_the_leaving_atom": 120}], "imaginary_modes_counted_as_real_per_cm": ["24i"]}, {"point": "saddle 1", "what": "Between the two ends of its descents, Ge1–O4 forms, Ge1–Si2 breaks, O3–O4 breaks, H21 moves from O7 to F5 and H23 moves from F5 to O3.", "unstable_mode_per_cm": "528i", "that_mode_mostly_changes": ["O3–O4", "O3–H23", "Ge1–O4", "F5–H23"], "free_energy_at_25_C_kJ_per_mol": {"ωB97M-V": 128.4, "PBE0-D3(BJ)": 113.6, "r²SCAN-D4": 86.4, "LC-ωPBE-D3(BJ)": 145.0, "ωB97M-V in C-PCM": 138.4}, "energy_without_thermal_terms_by_ωB97M-V_kJ_per_mol": 86.3, "centre": "Ge1", "centre's_charge": 0.16, "centre's_neighbours": [{"atoms": "Ge1–Si2", "group": "SiH₃(O), which leaves", "length_ang": 2.496, "bond_order": 0.74, "charge": 0.66}, {"atoms": "Ge1–O4", "group": "O(O)(Si)", "length_ang": 2.653, "bond_order": 0.15, "charge": -0.55, "hydrogen_bonds_accepted": 1, "angle_from_the_leaving_atom": 41}, {"atoms": "Ge1–H9", "group": "H", "length_ang": 1.553, "bond_order": 0.96, "charge": -0.1, "angle_from_the_leaving_atom": 104}, {"atoms": "Ge1–H10", "group": "H", "length_ang": 1.553, "bond_order": 0.96, "charge": -0.11, "angle_from_the_leaving_atom": 107}, {"atoms": "Ge1–H11", "group": "H", "length_ang": 1.55, "bond_order": 0.94, "charge": -0.12, "angle_from_the_leaving_atom": 126}], "other_changing_bonds": [{"atoms": "Si2–O4", "length_ang": 1.827, "bond_order": 0.43}, {"atoms": "O3–O4", "length_ang": 1.609, "bond_order": 0.81}, {"atoms": "O3–H23", "length_ang": 1.305, "bond_order": 0.33}, {"atoms": "F5–H23", "length_ang": 1.069, "bond_order": 0.49}], "other_imaginary_modes_counted_as_real_per_cm": ["71i"]}, {"point": "the products' complex", "molecules": "GeSiH₆O + HF + 4 H₂O", "free_energy_at_25_C_kJ_per_mol": {"ωB97M-V": -410.8, "PBE0-D3(BJ)": -394.9, "r²SCAN-D4": -402.8, "LC-ωPBE-D3(BJ)": -408.6, "ωB97M-V in C-PCM": -403.0}, "energy_without_thermal_terms_by_ωB97M-V_kJ_per_mol": -459.8, "centre": "Ge1", "centre's_charge": 0.82, "centre's_neighbours": [{"atoms": "Ge1–Si2", "group": "SiH₃(O), which leaves", "length_ang": 3.184, "bond_order": 0, "charge": 1.01}, {"atoms": "Ge1–O4", "group": "O(Si)", "length_ang": 1.836, "bond_order": 0.68, "charge": -0.96, "hydrogen_bonds_accepted": 1}, {"atoms": "Ge1–H9", "group": "H", "length_ang": 1.53, "bond_order": 0.95, "charge": -0.09}, {"atoms": "Ge1–H10", "group": "H", "length_ang": 1.536, "bond_order": 0.94, "charge": -0.1}, {"atoms": "Ge1–H11", "group": "H", "length_ang": 1.535, "bond_order": 0.94, "charge": -0.09}]}], "barrier": {"at_25_C_kJ_per_mol": {"ωB97M-V": 128.4, "PBE0-D3(BJ)": 113.6, "r²SCAN-D4": 94.8, "LC-ωPBE-D3(BJ)": 145.0, "ωB97M-V in C-PCM": 138.4}, "range_over_the_methods_kJ_per_mol": 50.2, "that_range_as_percent_of_ωB97M-V's_barrier": 39, "by_ωB97M-V_it_runs": "from the separate reactants to saddle 1", "its_parts_by_ωB97M-V_kJ_per_mol": {"energy_in_a_vacuum": 111.5, "the_continuum": -25.2, "zero_point_energy": -4.8, "thermal_enthalpy": 0.6, "minus_T_times_entropy": 46.3}, "the_same_rise_by_the_structures'_B3LYP-D4_kJ_per_mol": 122.0}, "rates": [{"celsius": 25, "barrier_by_ωB97M-V_kJ_per_mol": 128.4, "log10_of_the_rate_per_second_with_1_mol_per_L_of_etchant_with_its_parts_together": {"ωB97M-V": -9.7, "PBE0-D3(BJ)": -7.1, "r²SCAN-D4": -3.8, "LC-ωPBE-D3(BJ)": -12.6, "ωB97M-V in C-PCM": -11.5}}, {"celsius": 80, "barrier_by_ωB97M-V_kJ_per_mol": 137.7, "log10_of_the_rate_per_second_with_1_mol_per_L_of_etchant_with_its_parts_together": {"ωB97M-V": -7.5, "PBE0-D3(BJ)": -5.3, "r²SCAN-D4": -2.5, "LC-ωPBE-D3(BJ)": -10.0, "ωB97M-V in C-PCM": -9.0}}], "another_path": {"mechanism": "oxidation in one step", "points": ["the reactants' complex", {"point": "saddle 2", "what": "Between the two ends of its descents, Ge1–O4 forms, Si2–O4 forms, Ge1–Si2 breaks, O3–O4 breaks, H16 moves from F5 to O8, H17 moves from O6 to F5, H18 moves from O4 to O6 and H22 moves from O8 to O3.", "unstable_mode_per_cm": "532i", "that_mode_mostly_changes": ["O3–O4", "Ge1–O4"], "free_energy_at_25_C_kJ_per_mol": {"ωB97M-V": 131.0, "PBE0-D3(BJ)": 114.1, "r²SCAN-D4": 83.3, "LC-ωPBE-D3(BJ)": 149.1, "ωB97M-V in C-PCM": 143.0}, "energy_without_thermal_terms_by_ωB97M-V_kJ_per_mol": 87.3, "centre": "Ge1", "centre's_charge": 0.16, "centre's_neighbours": [{"atoms": "Ge1–Si2", "group": "SiH₃(O), which leaves", "length_ang": 2.512, "bond_order": 0.71, "charge": 0.68}, {"atoms": "Ge1–O4", "group": "O(O)(Si)", "length_ang": 2.618, "bond_order": 0.17, "charge": -0.56, "hydrogen_bonds_accepted": 1, "angle_from_the_leaving_atom": 41}, {"atoms": "Ge1–H9", "group": "H", "length_ang": 1.553, "bond_order": 0.94, "charge": -0.12, "angle_from_the_leaving_atom": 126}, {"atoms": "Ge1–H10", "group": "H", "length_ang": 1.553, "bond_order": 0.96, "charge": -0.1, "angle_from_the_leaving_atom": 107}, {"atoms": "Ge1–H11", "group": "H", "length_ang": 1.554, "bond_order": 0.96, "charge": -0.1, "angle_from_the_leaving_atom": 104}], "other_changing_bonds": [{"atoms": "Si2–O4", "length_ang": 1.81, "bond_order": 0.45}, {"atoms": "O3–O4", "length_ang": 1.632, "bond_order": 0.79}, {"atoms": "O3–H22", "length_ang": 1.452, "bond_order": 0.23}, {"atoms": "F5–H17", "length_ang": 1.06, "bond_order": 0.49}, {"atoms": "O6–H17", "length_ang": 1.32, "bond_order": 0.33}, {"atoms": "O8–H22", "length_ang": 1.056, "bond_order": 0.6}]}, "the products' complex"], "barrier_at_25_C_kJ_per_mol": {"ωB97M-V": 131.0, "PBE0-D3(BJ)": 114.1, "r²SCAN-D4": 83.3, "LC-ωPBE-D3(BJ)": 149.1, "ωB97M-V in C-PCM": 143.0}}, "net_reaction": {"about": "That bond's reaction with the neutral reagent, between separate molecules in the continuum with no explicit water, each at 1 mol/L but for water, which is pure. The path's own products may differ from these, as by taking up water. Against eight measured equilibria, ωB97M-V's net reactions are 28 kJ/mol (109%) too favourable for the four in which HF replaces a borate's OH, and 6 (47%) off on average for the rest.", "smiles": "OO + [SiH3][GeH3] >> O + [SiH3][O][GeH3]", "free_energy_at_25_C_kJ_per_mol": {"ωB97M-V": -427.3, "PBE0-D3(BJ)": -405.8, "r²SCAN-D4": -416.5, "LC-ωPBE-D3(BJ)": -420.4, "CCSD(T)": -434.1, "ωB97M-V in C-PCM": -424.4}, "energy_without_thermal_terms_by_ωB97M-V_kJ_per_mol": -441.3}, "starts_in_the_search": 8026, "series": ["Ge–SiH₃, with H or SiH₃ on the centre, in which what changes is the number of SiH₃ groups on the centre", "Ge–SiH₃, with H or OH on the centre, in which what changes is the number of OH groups on the centre", "Ge–SiH₃, with H or F on the centre, in which what changes is the number of F groups on the centre", "MH₃–M′H₃, in which what changes is the elements M and M′", "GeH₃–SiH₃ with each etchant"], "structures_ang": {"the separate cluster": ["Si -0.064 -1.006 -0.659", "Ge 0.063 0.990 0.649", "H -1.444 -1.201 -1.174", "H 0.865 -0.924 -1.816", "H 0.305 -2.189 0.162", "H -0.323 2.220 -0.197", "H 1.495 1.201 1.182", "H -0.896 0.911 1.854"], "the reactants' complex": ["Ge 1.500 0.912 -1.346", "Si 2.535 0.919 0.808", "O -2.042 -1.875 0.766", "O -1.015 -1.132 1.449", "F -2.740 1.867 -0.798", "O -2.145 -0.688 -1.644", "O -1.588 1.499 1.288", "O 1.191 -2.381 0.593", "H 0.978 -0.491 -1.721", "H 0.313 1.893 -1.390", "H 2.516 1.339 -2.427", "H 3.636 -0.077 0.861", "H 3.106 2.265 1.076", "H 1.550 0.607 1.873", "H -2.086 -1.430 -0.129", "H -0.171 -1.571 1.138", "H -2.240 1.738 0.087", "H -2.375 0.249 -1.469", "H -1.242 -0.658 -1.996", "H -1.301 0.547 1.327", "H -0.776 2.027 1.345", "H 1.300 -2.216 -0.357", "H 1.094 -3.344 0.667"], "held point 1": ["Ge -1.277 2.086 0.840", "Si 0.684 1.472 2.114", "O 1.991 -0.803 0.916", "O 0.809 0.046 0.741", "F 2.250 -1.997 -1.179", "O -0.825 0.230 -3.002", "O -0.282 -2.058 -1.954", "O -1.084 -1.751 0.388", "H -1.143 3.561 0.378", "H -2.529 2.052 1.756", "H -1.669 1.280 -0.427", "H 0.645 0.387 3.144", "H 0.432 2.634 3.106", "H 2.044 1.920 1.692", "H 1.745 -1.415 1.637", "H -0.067 0.629 -3.459", "H -0.703 -1.977 -0.981", "H -1.013 0.828 -2.257", "H -0.473 -1.160 -2.413", "H -1.960 -1.336 0.434", "H 0.698 -2.092 -1.797", "H -0.425 -1.022 0.612", "H 2.153 -1.512 -0.290"], "intermediate 1": ["Ge -1.277 2.086 0.840", "Si 0.684 1.472 2.114", "O 1.991 -0.803 0.916", "O 0.809 0.046 0.741", "F 2.250 -1.997 -1.179", "O -0.825 0.230 -3.002", "O -0.282 -2.058 -1.954", "O -1.084 -1.751 0.388", "H -1.143 3.561 0.378", "H -2.529 2.052 1.756", "H -1.669 1.280 -0.427", "H 0.645 0.387 3.144", "H 0.432 2.634 3.106", "H 2.044 1.920 1.692", "H 1.745 -1.415 1.637", "H -0.067 0.629 -3.459", "H -0.703 -1.977 -0.981", "H -1.013 0.828 -2.257", "H -0.473 -1.160 -2.413", "H -1.960 -1.336 0.434", "H 0.698 -2.092 -1.797", "H -0.425 -1.022 0.612", "H 2.153 -1.512 -0.290"], "saddle 1": ["Ge -1.069 2.035 0.738", "Si 0.739 1.378 2.329", "O 2.058 -0.847 1.000", "O 0.845 0.208 0.931", "F 2.250 -1.600 -1.243", "O -1.138 -0.040 -3.252", "O -0.216 -2.017 -1.886", "O -1.074 -1.664 0.460", "H -0.838 3.552 0.497", "H -2.408 1.926 1.517", "H -1.334 1.416 -0.658", "H 0.636 0.302 3.365", "H 0.201 2.523 3.210", "H 2.132 1.895 2.173", "H 1.672 -1.561 1.541", "H -0.530 0.283 -3.937", "H -0.646 -1.907 -0.938", "H -1.244 0.707 -2.637", "H -0.553 -1.234 -2.456", "H -1.963 -1.275 0.492", "H 0.766 -1.878 -1.736", "H -0.454 -0.933 0.720", "H 2.166 -1.269 -0.230"], "the products' complex": ["Ge -1.641 -2.075 -0.337", "Si -0.231 -0.113 -2.410", "O 2.492 1.450 -0.091", "O -1.096 -0.474 -1.050", "F 0.347 3.081 0.310", "O -0.191 -0.007 2.805", "O 1.802 -0.888 1.163", "O -1.298 1.455 0.857", "H -2.381 -1.668 0.939", "H -0.362 -2.883 -0.073", "H -2.546 -2.726 -1.393", "H -0.952 -0.578 -3.622", "H -0.069 1.358 -2.456", "H 1.103 -0.765 -2.372", "H 2.662 1.382 -1.042", "H -1.292 0.793 0.119", "H 1.744 2.082 -0.007", "H 0.536 -0.394 2.249", "H -0.749 -0.759 3.054", "H 1.425 -1.497 0.509", "H 2.046 -0.076 0.651", "H -0.398 2.363 0.557", "H -0.949 0.939 1.639"], "saddle 2": ["Ge -2.326 -0.289 0.753", "Si -0.681 0.731 2.354", "O 1.833 0.557 0.872", "O 0.219 0.319 0.838", "F 1.376 0.857 -2.958", "O -0.169 1.760 -1.391", "O 0.469 -2.629 -1.110", "O 2.290 -0.810 -1.178", "H -1.993 -0.946 -0.614", "H -3.409 0.784 0.455", "H -3.030 -1.389 1.594", "H -1.903 0.924 3.269", "H 0.111 -0.156 3.257", "H -0.207 2.151 2.396", "H 1.890 1.508 0.665", "H 2.033 -0.222 -1.944", "H 0.664 1.270 -2.289", "H -0.089 1.221 -0.551", "H -1.088 1.656 -1.688", "H -0.364 -2.206 -0.837", "H 0.635 -3.312 -0.440", "H 2.152 -0.223 -0.312", "H 1.587 -1.555 -1.142"]}, "run_times": ["search by a learned potential (OrbMol-v2) plus a model of solvation, 4 runs (15 to 23 atoms): 148 to 951 s each on 16 vCPUs (AMD EPYC, Intel Xeon).", "convergence of saddles, with the descents to their ends, by B3LYP-D4 in C-PCM water, in PySCF, 4 runs (23 atoms): 316 to 2,085 s each on 8 vCPUs (AMD EPYC, Intel Xeon).", "relaxation of the lowest candidates by B3LYP-D4 in C-PCM water, in PySCF, 4 runs (23 atoms): 241 to 496 s each on 8 vCPUs (AMD EPYC, Intel Xeon).", "vibrations by B3LYP-D4 in C-PCM water, in PySCF, 5 runs (23 atoms): 388 to 634 s each on 16 vCPUs (AMD EPYC, Intel Xeon).", "def2-TZVPD single points in PySCF, in four functionals in SMD water, and in ωB97M-V also in C-PCM and a vacuum, 12 runs (3 to 23 atoms): 18 to 913 s each on 4 vCPUs (AMD EPYC, Intel Xeon).", "relaxed scan of a bond by B3LYP-D4 in C-PCM water, in PySCF (23 atoms): 203 s on 8 vCPUs (AMD EPYC).", "search by a learned potential (OrbMol-v2) plus a model of solvation, 4 runs (3 to 9 atoms): 10 to 168 s each on 4 vCPUs (AMD EPYC).", "relaxation of the lowest candidates by B3LYP-D4 in C-PCM water, in PySCF, 6 runs (3 to 15 atoms): 14 to 161 s each on 4 vCPUs (AMD EPYC).", "vibrations by B3LYP-D4 in C-PCM water, in PySCF, 6 runs (3 to 15 atoms): 7 to 336 s each on 4 vCPUs (AMD EPYC)."]}